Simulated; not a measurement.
{"material": "amorphous B₃₇H₃₂C₃₁ at 2.208 g/cm³", "nominal_atomic_percent": {"B": 37.0, "C": 31.0, "H": 32.0}, "how_its_cells_were_made": "Learned potentials (NEPs) cooled 6 melts of about 129 atoms (starting temperature 3400 to 3600 K) at 7.4 to 31 K/ps, at the stated density. Of several coolings of each, the amorphous one of lowest energy was annealed by the learned potential PET-MAD. The amorphous ones were 6 from NEP89. VASP, in r²SCAN+rVV10 without spin, then relaxed each glass's atoms at 0 K. Springs hindered gas molecules from forming while it was hot. The density is an input. So fast a quench leaves far more dangling bonds than a real film has, and the composition may really crystallise or unmix.", "cell": "Number 6 of 6. One cell's values scatter about the glass's.", "atoms_in_the_cell": {"B": 47, "C": 40, "H": 41}, "structure": {"method": "A learned potential's quench, last relaxed in r²SCAN+rVV10 by our DFT code.", "cubic_cell_side_angstrom": 9.183, "positions_angstrom": {"B": [[5.35, 5.72, 5.74], [4.28, 8.14, 1.42], [6.19, 4.96, 3.59], [3.62, 7.12, 0.11], [2.55, 3.06, 8.04], [8.45, 7.13, 4.58], [5.18, 2.82, 6.12], [9.1, 2.17, 4.65], [1.18, 5.33, 3.98], [1.87, 1.37, 2.56], [7.86, 4.92, 3.68], [3.33, 4.35, 3.18], [9.15, 0.36, 4.73], [3.2, 8.71, 0.19], [8.56, 0.88, 9.09], [0.86, 1.31, 6.03], [2.58, 4.59, 1.27], [7.09, 7.97, 0.35], [7.52, 2.35, 5.61], [4.63, 7.42, 6.61], [6.08, 7.97, 7.1], [4.01, 2.64, 3.45], [1.32, 3.34, 0.96], [2.19, 6.12, 8.55], [3.99, 5.84, 4.21], [8.24, 4.07, 0.2], [6.07, 9.17, 3.0], [2.86, 1.4, 5.38], [1.55, 1.21, 4.28], [4.97, 7.26, 8.29], [1.24, 9.05, 3.4], [3.46, 6.32, 5.84], [3.81, 6.02, 7.75], [7.4, 9.11, 5.67], [5.99, 0.74, 0.31], [7.92, 2.43, 7.38], [3.31, 2.03, 0.97], [7.42, 4.15, 1.91], [2.72, 3.47, 5.32], [4.28, 0.26, 2.61], [2.3, 5.48, 6.8], [5.0, 3.92, 2.87], [5.4, 2.18, 7.78], [0.95, 2.76, 3.47], [8.09, 8.0, 2.8], [3.2, 5.87, 2.47], [1.36, 7.96, 7.71]], "C": [[6.88, 4.61, 7.09], [7.62, 2.78, 1.33], [6.7, 1.25, 3.64], [0.78, 2.27, 1.9], [2.81, 3.38, 0.38], [7.03, 7.75, 5.0], [7.36, 3.7, 8.13], [3.37, 0.98, 9.01], [0.04, 8.28, 3.82], [5.98, 4.86, 1.98], [6.03, 3.19, 8.76], [4.19, 6.49, 1.45], [2.6, 3.95, 6.78], [7.78, 1.14, 4.66], [8.92, 5.6, 4.55], [5.48, 9.06, 1.56], [0.11, 7.09, 7.48], [5.47, 5.96, 1.19], [1.85, 6.42, 3.04], [1.96, 3.96, 4.02], [6.74, 7.79, 3.51], [9.11, 2.59, 6.22], [3.97, 2.44, 5.04], [3.45, 1.59, 2.43], [4.74, 0.88, 8.43], [6.54, 1.69, 6.79], [2.05, 7.69, 9.07], [5.81, 4.35, 6.28], [6.12, 6.69, 0.05], [3.42, 7.94, 5.92], [0.97, 5.84, 7.51], [2.22, 0.86, 6.67], [8.29, 7.72, 1.33], [8.65, 1.7, 1.38], [6.91, 0.13, 7.13], [2.15, 8.49, 6.48], [6.32, 2.3, 0.74], [2.38, 1.51, 8.0], [6.15, 7.03, 5.96], [7.28, 0.06, 8.63]], "H": [[9.16, 8.23, 0.95], [0.36, 3.69, 0.08], [1.52, 0.01, 2.16], [3.66, 8.46, 5.0], [3.68, 3.97, 7.01], [2.05, 7.27, 3.69], [3.54, 8.37, 2.58], [0.41, 3.55, 6.35], [1.14, 6.78, 2.3], [1.42, 1.43, 8.51], [1.47, 8.3, 5.66], [4.81, 9.14, 3.74], [8.67, 1.8, 8.2], [0.39, 4.94, 7.72], [5.42, 4.04, 9.06], [5.88, 1.63, 4.26], [8.77, 7.23, 6.55], [7.37, 5.58, 6.99], [8.57, 7.04, 8.28], [4.64, 0.24, 7.56], [8.69, 5.18, 5.54], [0.09, 0.21, 6.08], [1.43, 7.59, 0.76], [6.79, 6.03, 8.69], [4.4, 2.55, 7.13], [6.17, 6.99, 3.08], [0.37, 0.27, 8.77], [1.31, 4.5, 1.66], [8.26, 0.96, 2.08], [4.16, 6.94, 3.8], [5.7, 3.93, 4.07], [5.44, 5.86, 4.18], [2.04, 5.52, 0.49], [5.27, 2.71, 2.93], [8.51, 6.64, 1.29], [7.23, 3.31, 4.99], [8.41, 5.23, 0.46], [6.95, 2.06, 2.98], [5.5, 2.48, 1.41], [8.43, 4.72, 2.5], [4.46, 5.11, 8.1]]}}, "density": {"method": "It's an input.", "g_per_cm3": 2.21}, "pressure": {"method": "The static pressure at that density, in r²SCAN+rVV10 by our DFT code.", "known_error": "It was within 1.5 GPa of VASP's in 19 films. It depends on the quench, and isn't a prediction of a deposited film's stress.", "caution": "Some of these results are doubtful; see the notes after them.", "gpa": 13.4, "notes_on_the_results": {"caution": ["At this density the quenched network is strongly compressed, so the values below aren't those of a film that is free of stress."]}}, "thermal_conductivity": {"method": "Calculated by the harmonic theory of Allen and Feldman, in r²SCAN+rVV10 without spin, by our plane-wave PAW DFT code. That relaxed the cell's atoms again at its volume, to 0.003 eV/Å, and found its force constants by perturbation theory, at 500 eV and the k-point (¼, ¼, ¼). They were interpolated to 4×4×4 wavevectors, with the long-ranged forces of the Born charges. A mode's diffusivity sums its couplings to the others by the heat flux, and we gave that sum's delta function a Gaussian's standard deviation of 2.3 meV, which is four spacings of the lower half of the modes. The modes have Bose–Einstein statistics, and the structure is frozen at every temperature. Anharmonicity, the long free paths of sound waves, any electrons' heat and a film's interfaces are left out.", "known_error": "It failed its check, and can read far too low. For 17 films of silicon nitride, silicon and carbon at room temperature, it gave a median 0.7 of the measured value, and 0.4 to 1.0 for eight in ten. It told them apart no better than one constant does. Hydrogenated silicon came out at a third of the measured value, and a bulk diamond-like carbon at under a tenth. Three carbon films read 0.8 to 1.5 at room temperature, and 0.4 to 0.9 at 100 K.", "cautions": ["Some of these results are doubtful; see the notes after them."], "at_300_k_w_per_m_k": 1.38, "along_x_y_and_z_at_300_k_w_per_m_k": [1.31, 1.39, 1.43], "by_temperature_w_per_m_k": {"100 K": 0.415, "150 K": 0.714, "200 K": 0.979, "250 K": 1.2, "300 K": 1.38, "400 K": 1.63, "500 K": 1.8, "600 K": 1.9}, "notes_on_the_results": {"cautions": ["In this cell, halving or doubling the Gaussian changes the value at 100 K by 25%."]}}, "dielectric_response": {"method": "Perturbation theory in r²SCAN+rVV10 by our DFT code, on a shifted 2×2×2 mesh, with the ions' part from the harmonic modes at Γ. One soft mode can dominate that part in a cell.", "known_error": "These weren't checked against measurements, and defect levels in a quenched cell's gap can inflate them. In 16 cells the electronic constant was a median 7% above that of a method in VASP, and the static one 11%.", "electronic_dielectric_constant": 8.7, "static_dielectric_constant": 12.7, "mean_born_charges_e": {"B": 1.05, "C": -1.06, "H": -0.17}}, "run_times": ["r²SCAN+rVV10 relaxation, perturbation theory with a field and Allen–Feldman sums in our DFT code (128 atoms): 475 s on 16 vCPUs (AMD EPYC)."]}